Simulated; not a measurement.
{"title": "Ag dissolved in Ru", "series": ["Ag in elemental metals, on the host's site", "Guests in Ru, on the host's site"], "method": "Plane-wave PAW DFT in our DFT code, in a neutral periodic cell of the ideal crystal, of fixed size, at 0 K, with no zero-point energy or spin–orbit coupling. The learned potential PET-OMat-S 1.0 proposed starting structures, and gives none of the values. r²SCAN relaxed them with quicker settings: a 3×3×2 k-mesh, a smearing of 0.2 eV, coarser grids, larger cores for a host's late metals, and plane waves that fade out around 390 eV. r²SCAN's energies are single points at those structures, on a 6×6×5 mesh (interpolated from a coarser one) with that cutoff at 450 eV and a search for lower electronic and magnetic states, and are extrapolated from a smearing of 0.1 eV to none. PBEsol, RPBE and optB86b-vdW gave single points on the coarse mesh, with spin only where r²SCAN has moments and with those structures stretched to each one's own lattice, and take r²SCAN's correction for the mesh.", "definitions": "A solution energy is that of putting one guest atom in the crystal, and is positive where that costs energy. The guest comes from face-centred cubic Ag. A removed host atom joins the host. A relaxation volume is by how much the defect would swell the crystal at a fixed shape (which the bulk modulus also assumes), from the cell's pressure. The strain energy is roughly what that swelling would take off the solution energy, and hasn't been taken off. A route's highest saddle includes the making of any vacancy, and so is its activation energy in equilibrium, along its easiest direction. Routes and sites that aren't listed aren't compared, and may be lower.", "known_errors": "These solution energies haven't been checked against measurements. In metals, solutes' activation energies by vacancies were on average 6% off the measured ones, and their differences 74%. That misses our mark for the differences. In tests, a final mesh 1.6 times as dense moved 9 solution energies by 0.03 eV on average (0.9% of their size, and 0.06 eV at most). Cells of twice the size moved 15 solution energies by 0.05 eV on average (1.4% of their size, and 0.19 eV at most). VASP in our DFT code's place moved 9 solution energies by 0.01 eV on average (0.3% of their size, and 0.03 eV at most).", "host": {"name": "Ru", "structure": "hexagonal close-packed", "space_group": "P6_3/mmc (194)", "r²SCAN lattice constants, Å": [2.704, 2.704, 4.263], "r²SCAN bulk modulus, GPa": 338, "supercell": "96 sites, at least 10.82 Å from their images"}, "sites": {"on the Ru site": {"solution energy, eV": {"r²SCAN": 2.0, "PBEsol": 1.89, "RPBE": 1.93, "optB86b-vdW": 1.87}, "agreement": "r²SCAN, PBEsol, RPBE and optB86b-vdW put it from 1.87 to 2.00 eV, a spread of 6% of r²SCAN's value.", "in r²SCAN": {"guest's nearest atoms' distances, Å": {"Ru": [2.69, 2.69, 2.69, 2.69, 2.69, 2.69, 2.74, 2.74, 2.74, 2.74, 2.75, 2.75]}, "guest's Bader charge, e": -0.11, "guest's Bader volume, Å³": 13.7, "guest's moment, μB": 0.0, "relaxation volume, Å³": 3.0, "those distances in the perfect crystal, Å": {"Ru": [2.64, 2.64, 2.64, 2.64, 2.64, 2.64, 2.7, 2.7, 2.7, 2.7, 2.7, 2.7]}, "guest's distance from the site, Å": 0.0, "largest move of a host atom, Å": 0.05, "strain energy of the fixed cell, eV": 0.01, "atoms around the guest (x y z from it, Å)": "Ru 1.37 -0.79 2.18; Ru -1.37 -0.79 -2.18; Ru 0.00 1.58 2.18; Ru 0.00 1.58 -2.18; Ru -1.37 -0.79 2.18; Ru 1.37 -0.79 -2.18; Ru -1.37 2.38 0.00; Ru -2.74 -0.01 0.00; Ru 1.38 -2.38 0.00; Ru 1.37 2.38 0.00; Ru 2.75 0.00 0.00; Ru -1.38 -2.38 0.00"}}}, "compared": {"each route's highest saddle over the guest on its lowest site, eV": {"by vacancies": {"r²SCAN": 4.71, "PBEsol": 5.01, "RPBE": 4.36, "optB86b-vdW": 4.8}}}, "run_times": ["r²SCAN relaxation of the perfect supercell, in our DFT code (96 atoms): 94 s on 16 vCPUs (AMD EPYC).", "r²SCAN single points at the full cutoff, on the fine mesh with a search for lower electronic states, and on the coarse mesh, in our DFT code, 2 runs (96 atoms): 882 to 1,558 s each on 16 vCPUs (AMD EPYC).", "single points in PBEsol, RPBE, optB86b-vdW, in our DFT code, 2 runs (96 atoms): 190 to 261 s each on 8 vCPUs (AMD EPYC).", "relaxations of a reference crystal or molecule in each functional, in our DFT code, 4 runs (2 to 4 atoms): 5 to 13 s each on 8 vCPUs (AMD EPYC).", "a search for single sites' forms with the learned potential PET-OMat-S 1.0, which only proposes structures (96 atoms): 49 s on 4 vCPUs (AMD EPYC).", "r²SCAN relaxations of one site, in our DFT code (96 atoms): 110 s on 8 vCPUs (AMD EPYC)."]}